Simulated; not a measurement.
{"material": "amorphous SiO₂/largely crystalline HfO₂ with an oxide layer of 75% Be and 25% Ca", "family": "dipole layers between amorphous silica and largely crystalline hafnia", "design": {"dopant": "Be", "codopant": "Ca", "share": 25}, "added_cations_1e14_per_cm2": {"Be": 5.44, "Ca": 1.81}, "method": "Learned potentials made this structure. NEP89 quenched the two films, and PET-MAD relaxed them, and then, with every mass set to 25 u, melted the middle of the stack at 5000 K, held it at 3200 K for 4.5 ps, cooled it to 1400 K in 9 ps and then to 100 K, and relaxed it. r²SCAN at 500 eV (PAW, Γ point, dipole correction) then relaxed it for up to 12 steps, towards 0.12 eV/Å. Atoms tagged 0 stayed where the potentials put them, and those tagged 2 moved as one body. The undoped stacks' and crystalline oxides' values were calculated beforehand in the DFT code, with the same PAW files. A threshold shift is the vacuum step of a blank, which is the same stack with a layer of HfO₂, less this stack's.", "check_against_measurements": "This method missed its check: for six elements, differences between mean shifts were 0.32 V off, where 0.25 was allowed and predicting no change gives 0.44. That supports a large change's direction, and not its size. The other quantities are unchecked. No measured shift was compared for Be. No measured shift was compared for Ca.", "limits": "There is no silicon channel, gate metal or fixed charge, and the layer was put at the interface by hand. The potentials have no explicit long-range electrostatics. PET-MAD's energies favour large dipoles more than r²SCAN's do, so it probably exaggerates differences between layers. The slab's free faces can set its gap. The melt's height is fixed by an assumed volume for each oxide, which the added thickness mostly repeats.", "note": "This is one small glass. Its step scatters from glass to glass by 0.6 to 1.2 V, depending on the layer, so only the mean of many is a prediction. A state's shares are as the DFT code divides it among the atoms, and another division would give other shares.", "zero_of_the_shifts": "The blank only adds HfO₂ to HfO₂, which should shift nothing, yet its vacuum step lies 0.26 ± 0.05 V from that of the stack with no layer, for an unknown cause. So the zero of these shifts is unsure by about that much, and those from the blank were mostly more negative than the measured ones. This layer's mean shift is negative from the blank and positive from the stack with no layer, so the calculation doesn't show which way it moves a threshold.", "threshold_shift_of_all_cells_V": {"mean": -0.222, "standard_error": 0.069, "cells": 128, "mean_from_the_stack_with_no_layer": 0.042}, "r2SCAN": {"vacuum_step_hafnia_less_silica_eV": -1.007, "slab_gap_eV": 4.366, "highest_filled_state_shares": {"Si": 0.0, "O": 0.95, "Hf": 0.04, "Be": 0.0, "Ca": 0.0}, "lowest_empty_state_shares": {"Si": 0.0, "O": 0.41, "Hf": 0.59, "Be": 0.0, "Ca": 0.0}, "threshold_shift_V": -0.365, "largest_force_left_eV_per_angstrom": 0.111, "dopants": {"Be": {"effective_coordination_number": 3.32, "oxygen_bond_angstrom": 1.575, "share_of_its_oxygens_on_Si": 0.35, "share_of_its_oxygens_on_Hf": 0.7}, "Ca": {"effective_coordination_number": 4.97, "oxygen_bond_angstrom": 2.397, "share_of_its_oxygens_on_Si": 0.4, "share_of_its_oxygens_on_Hf": 0.7}}, "Si_O_Si_bridges": 43, "oxygens_on_one_Si": 10, "O_O_bonds": 0}, "structure_from_the_learned_potentials": {"cell_angstrom": [10.5, 10.5, 28.0], "elements": "Si Si Si O Si O Si O O O O Si Si Si Si O O Si O Si Si O O Si O Si O O Si O O Si O Si O Si Si O Si Si Si O O O O O O O O Si O O O O Si O O O O O O O O O O O O O O O O O O Hf Hf O O O O O O O O O Hf O O O O O O O O Hf O O O Hf O Hf O O Hf O Hf Hf Hf O O O Hf O O Hf Hf O O Hf O O Hf Hf O O O Hf Hf O O Hf Hf O Hf O O O O Hf Hf O O Hf O O Be Ca O O Be O O O O Be Be O Be Ca O Be", "tags": "1011110001110111010111011010011010000100011100000101010010010000010101112111121121112221222121112212112211222222221122221121211112112121121212211111111111111111", "positions_angstrom": [[1.814, 7.742, 11.219], [4.583, 10.281, 6.342], [6.296, 4.326, 12.611], [8.2, 10.311, 12.236], [7.108, 6.865, 11.121], [8.566, 3.84, 10.277], [7.96, 3.932, 8.727], [3.571, 0.845, 5.584], [2.392, 4.998, 7.846], [0.331, 0.122, 11.388], [6.967, 5.773, 12.307], [8.482, 10.16, 15.172], [2.43, 1.911, 6.1], [1.964, 0.21, 11.273], [4.744, 2.788, 10.778], [2.752, 0.745, 9.963], [4.439, 0.126, 7.944], [1.994, 2.97, 11.877], [9.932, 1.533, 7.6], [9.666, 3.569, 11.428], [9.324, 0.63, 11.466], [1.659, 6.974, 12.623], [4.771, 2.489, 9.122], [6.963, 9.47, 12.893], [5.892, 3.875, 11.1], [3.667, 1.329, 8.746], [2.708, 6.874, 10.13], [2.744, 3.464, 5.672], [8.448, 7.494, 6.898], [9.84, 4.663, 12.548], [2.486, 9.21, 11.532], [3.612, 7.319, 6.629], [3.429, 5.918, 14.805], [7.721, 10.218, 6.16], [0.664, 5.128, 5.98], [2.115, 6.365, 8.677], [6.062, 6.389, 8.367], [8.865, 0.85, 9.971], [2.249, 4.91, 6.221], [8.604, 1.15, 8.454], [9.87, 1.815, 5.996], [3.269, 3.468, 11.046], [8.591, 6.771, 10.43], [5.044, 4.365, 13.639], [9.361, 3.34, 5.659], [0.924, 1.578, 5.531], [7.606, 2.42, 8.269], [9.434, 7.773, 8.176], [8.337, 8.736, 5.858], [9.937, 7.16, 9.581], [4.711, 6.505, 7.507], [7.327, 3.409, 13.482], [7.852, 10.403, 7.773], [5.982, 6.768, 9.942], [9.651, 4.77, 6.402], [9.295, 4.494, 7.975], [0.543, 6.07, 9.11], [6.132, 10.405, 5.815], [3.072, 6.178, 5.572], [8.19, 9.764, 16.755], [4.128, 8.732, 6.042], [7.008, 7.414, 7.592], [8.808, 6.131, 6.068], [6.715, 4.896, 8.357], [2.352, 7.602, 7.638], [9.192, 2.115, 12.234], [8.712, 0.802, 5.417], [0.345, 8.092, 10.559], [2.51, 1.845, 7.728], [6.78, 8.247, 11.881], [1.835, 3.863, 13.25], [0.661, 3.103, 10.939], [8.79, 1.77, 22.51], [2.483, 7.356, 18.463], [6.53, 0.173, 18.344], [1.916, 9.019, 19.159], [5.574, 10.138, 13.34], [8.759, 3.521, 20.555], [10.479, 3.305, 16.954], [10.069, 9.654, 14.984], [1.105, 8.756, 22.583], [2.897, 10.396, 16.98], [4.0, 7.549, 17.274], [9.849, 5.355, 18.874], [4.914, 5.258, 21.04], [8.793, 8.762, 22.519], [8.757, 0.009, 20.563], [1.963, 1.9, 15.45], [6.034, 3.512, 20.743], [3.544, 1.763, 22.522], [8.762, 7.02, 20.554], [4.998, 1.459, 18.666], [0.789, 7.015, 20.754], [3.312, 4.034, 18.275], [7.559, 9.046, 14.366], [9.846, 8.273, 18.904], [3.545, 8.753, 22.51], [7.503, 7.011, 22.136], [10.439, 1.706, 19.033], [10.17, 5.266, 21.041], [0.447, 10.31, 17.205], [8.125, 4.451, 17.047], [7.498, 3.516, 22.136], [3.51, 6.992, 20.562], [5.757, 6.932, 18.178], [9.822, 8.538, 17.022], [10.17, 8.761, 21.053], [3.504, 0.015, 20.565], [3.505, 3.503, 20.556], [3.543, 5.249, 22.516], [10.17, 1.764, 21.048], [1.103, 1.764, 22.578], [1.1, 5.264, 22.574], [7.501, 0.013, 22.144], [1.942, 7.063, 14.603], [4.818, 5.274, 18.91], [0.782, 3.514, 20.757], [2.254, 0.01, 22.153], [6.354, 8.759, 22.567], [0.783, 0.011, 20.77], [8.996, 3.194, 18.377], [3.396, 3.849, 14.732], [6.349, 5.262, 22.565], [0.537, 5.581, 14.813], [8.79, 5.27, 22.507], [1.582, 0.422, 18.714], [4.19, 1.384, 16.654], [2.201, 1.407, 12.376], [2.17, 4.249, 16.424], [2.253, 7.006, 22.147], [0.282, 5.333, 16.909], [2.448, 2.214, 18.004], [4.913, 1.763, 21.046], [9.272, 6.708, 16.418], [6.351, 1.769, 22.569], [7.705, 1.761, 18.212], [5.65, 0.042, 16.547], [4.921, 8.757, 21.043], [1.507, 10.453, 15.486], [6.029, 0.013, 20.759], [7.688, 6.77, 18.337], [2.254, 3.51, 22.145], [6.035, 7.008, 20.745], [1.905, 5.41, 18.543], [0.498, 4.809, 13.496], [5.004, 8.622, 15.384], [8.273, 1.17, 14.691], [1.224, 7.378, 16.743], [9.014, 6.802, 19.057], [6.356, 6.401, 16.318], [2.597, 8.997, 14.669], [4.501, 3.491, 16.601], [4.969, 1.593, 11.804], [1.435, 2.813, 16.654], [8.212, 2.187, 13.57], [5.68, 8.835, 18.933], [4.931, 1.074, 13.255], [6.5, 4.138, 15.625], [4.426, 1.833, 14.578], [7.878, 6.067, 16.924]]}, "structure_after_r2SCAN": {"cell_angstrom": [10.5, 10.5, 28.0], "elements": "Si Si Si O Si O Si O O O O Si Si Si Si O O Si O Si Si O O Si O Si O O Si O O Si O Si O Si Si O Si Si Si O O O O O O O O Si O O O O Si O O O O O O O O O O O O O O O O O O Hf Hf O O O O O O O O O Hf O O O O O O O O Hf O O O Hf O Hf O O Hf O Hf Hf Hf O O O Hf O O Hf Hf O O Hf O O Hf Hf O O O Hf Hf O O Hf Hf O Hf O O O O Hf Hf O O Hf O O Be Ca O O Be O O O O Be Be O Be Ca O Be", "tags": "1011110001110111010111011010011010000100011100000101010010010000010101112111121121112221222121112212112211222222221122221121211112112121121212211111111111111111", "positions_angstrom": [[1.865, 7.799, 11.156], [4.583, 10.281, 6.342], [6.399, 4.415, 12.492], [8.252, 10.508, 12.201], [7.161, 6.986, 11.089], [8.623, 3.885, 10.256], [7.96, 3.932, 8.727], [3.571, 0.845, 5.584], [2.392, 4.998, 7.846], [0.395, 0.169, 11.431], [7.009, 5.889, 12.255], [8.71, 10.402, 15.076], [2.43, 1.911, 6.1], [2.018, 0.26, 11.298], [4.83, 2.824, 10.742], [2.765, 0.785, 9.973], [4.439, 0.126, 7.944], [2.085, 3.061, 11.827], [9.932, 1.533, 7.6], [9.794, 3.703, 11.357], [9.421, 0.765, 11.454], [1.677, 7.005, 12.537], [4.771, 2.489, 9.122], [7.099, 9.598, 12.878], [6.002, 3.906, 11.001], [3.667, 1.329, 8.746], [2.752, 6.893, 10.097], [2.744, 3.464, 5.672], [8.448, 7.494, 6.898], [10.009, 4.858, 12.404], [2.548, 9.252, 11.507], [3.612, 7.319, 6.629], [3.647, 6.163, 14.637], [7.721, 10.218, 6.16], [0.664, 5.128, 5.98], [2.115, 6.365, 8.677], [6.062, 6.389, 8.367], [8.968, 0.901, 9.952], [2.249, 4.91, 6.221], [8.604, 1.15, 8.454], [9.87, 1.815, 5.996], [3.374, 3.518, 11.004], [8.646, 6.845, 10.433], [5.144, 4.456, 13.492], [9.361, 3.34, 5.659], [0.924, 1.578, 5.531], [7.606, 2.42, 8.269], [9.434, 7.773, 8.176], [8.337, 8.736, 5.858], [9.975, 7.203, 9.575], [4.711, 6.505, 7.507], [7.471, 3.578, 13.374], [7.852, 10.403, 7.773], [6.021, 6.84, 9.928], [9.651, 4.77, 6.402], [9.295, 4.494, 7.975], [0.554, 6.074, 9.136], [6.132, 10.405, 5.815], [3.072, 6.178, 5.572], [8.5, 10.036, 16.678], [4.128, 8.732, 6.042], [7.008, 7.414, 7.592], [8.808, 6.131, 6.068], [6.715, 4.896, 8.357], [2.352, 7.602, 7.638], [9.345, 2.261, 12.194], [8.712, 0.802, 5.417], [0.42, 8.178, 10.467], [2.51, 1.845, 7.728], [6.912, 8.378, 11.858], [1.972, 4.048, 13.117], [0.772, 3.176, 10.859], [9.185, 2.095, 22.328], [2.782, 7.635, 18.355], [6.908, 0.454, 18.192], [2.285, 9.351, 18.963], [5.697, 10.228, 13.333], [9.155, 3.846, 20.373], [10.767, 3.618, 16.825], [10.304, 9.967, 14.815], [1.501, 9.081, 22.401], [3.201, 10.723, 16.704], [4.309, 7.821, 17.191], [10.192, 5.704, 18.7], [5.31, 5.583, 20.858], [9.189, 9.087, 22.337], [9.152, 0.334, 20.381], [2.135, 2.299, 15.29], [6.43, 3.836, 20.561], [3.94, 2.088, 22.34], [9.158, 7.345, 20.372], [5.377, 1.777, 18.526], [1.185, 7.34, 20.572], [3.672, 4.331, 18.143], [7.78, 9.249, 14.328], [10.246, 8.587, 18.726], [3.941, 9.078, 22.328], [7.899, 7.336, 21.954], [10.787, 2.018, 18.851], [10.565, 5.591, 20.859], [0.781, 10.614, 16.98], [8.398, 4.792, 16.906], [7.894, 3.841, 21.954], [3.906, 7.317, 20.38], [6.107, 7.249, 18.039], [10.171, 8.838, 16.85], [10.565, 9.086, 20.871], [3.9, 0.34, 20.383], [3.901, 3.828, 20.374], [3.939, 5.574, 22.334], [10.566, 2.089, 20.866], [1.498, 2.089, 22.396], [1.496, 5.589, 22.392], [7.897, 0.338, 21.962], [2.161, 7.299, 14.485], [5.218, 5.551, 18.728], [1.178, 3.839, 20.575], [2.65, 0.334, 21.971], [6.75, 9.084, 22.385], [1.179, 0.336, 20.588], [9.283, 3.519, 18.214], [3.531, 4.044, 14.623], [6.744, 5.587, 22.383], [0.782, 5.79, 14.68], [9.186, 5.595, 22.324], [1.893, 0.732, 18.502], [4.56, 1.657, 16.546], [2.257, 1.489, 12.385], [2.466, 4.568, 16.353], [2.649, 7.331, 21.964], [0.575, 5.625, 16.757], [2.788, 2.506, 17.85], [5.309, 2.088, 20.864], [9.589, 7.03, 16.226], [6.747, 2.094, 22.387], [8.054, 2.058, 18.06], [5.994, 0.307, 16.426], [5.317, 9.082, 20.861], [1.782, 10.825, 15.236], [6.424, 0.338, 20.577], [8.046, 7.14, 18.173], [2.649, 3.835, 21.962], [6.431, 7.333, 20.563], [2.276, 5.681, 18.49], [0.726, 5.135, 13.284], [5.17, 8.897, 15.314], [8.428, 1.403, 14.633], [1.552, 7.61, 16.603], [9.38, 7.139, 18.88], [6.673, 6.772, 16.163], [2.754, 9.242, 14.492], [4.795, 3.765, 16.405], [5.074, 1.621, 11.742], [1.726, 3.135, 16.567], [8.363, 2.379, 13.5], [6.02, 9.148, 18.78], [5.066, 1.165, 13.203], [6.733, 4.588, 15.464], [4.562, 1.942, 14.471], [8.209, 6.423, 16.758]]}, "run_times": ["melt and quench of 2 cells with the learned potential PET-MAD, 64 runs (160 atoms): 3,147 to 11,234 s each on 4 vCPUs (AMD EPYC, Intel Xeon).", "r²SCAN relaxation, 128 runs (160 atoms): 100 to 1,109 s each on 16 vCPUs (AMD EPYC, Intel Xeon).", "HSE06 single point, 4 runs (160 atoms): 388 to 697 s each on 16 vCPUs (AMD EPYC, Intel Xeon)."]}